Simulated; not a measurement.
{"formula": "InPO4·2H2O", "space_group": "P2_1/c", "property": "spin–orbit splittings at the band edges", "method": {"name": "r²SCAN with spin–orbit coupling", "program": "dft", "known_error": "In our tests on 11 semiconductors with no atom heavier than tellurium, r²SCAN's split-off energies were typically 5% under the measured ones (in Carrier and Wei, arXiv:cond-mat/0403409), while its gaps are usually too narrow, and its spin splittings have had only one test against measurement (Sakano et al., arXiv:1205.3005)."}, "notes": ["The bands, and so the gap, were made self-consistent with spin–orbit coupling, with no atom moved.", "The crystal has an inversion, which with time reversal keeps every level twofold, so no band's spins are split.", "The remaining notes are on the crystal's structure and ground state.", "The gap in r²SCAN is typically 20 to 30% too narrow, by our tests."], "values": {"r²SCAN_gap_without_the_coupling_eV": 4.82, "r²SCAN_gap_with_the_coupling_eV": 4.82, "valence_top_at": "Γ", "conduction_bottom_at": "Γ", "valence_spin_splitting_meV": 0, "valence_spin_splitting_coefficient_α_eV_Å": 0, "conduction_spin_splitting_meV": 0, "conduction_spin_splitting_coefficient_α_eV_Å": 0}, "structure": {"cell": {"a": 5.385, "b": 10.392, "c": 10.083, "beta": 118.81}, "sites": [["In", "4e", 0.123, 0.1714, 0.2112], ["H", "4e", 0.0869, 0.0393, 0.7418], ["H", "4e", 0.3752, 0.1547, 0.5289], ["H", "4e", 0.3588, 0.5466, 0.289], ["H", "4e", 0.4035, 0.6857, 0.0257], ["P", "4e", 0.2675, 0.6431, 0.6742], ["O", "4e", 0.06, 0.6666, 0.7363], ["O", "4e", 0.161, 0.7091, 0.5192], ["O", "4e", 0.1506, 0.5501, 0.2401], ["O", "4e", 0.2962, 0.0034, 0.1601], ["O", "4e", 0.42, 0.1378, 0.4471], ["O", "4e", 0.4413, 0.2012, 0.7147]], "relaxed_in": "r²SCAN", "starting_structure": "a calculated one from the Materials Project"}, "ground_state": {"method": "r²SCAN", "program": "dft", "energy_above_hull_meV_per_atom": 0, "magnetic_order": "none"}, "notes_on_the_results": {"notes": ["Without the coupling, neither edge is a threefold level that lies clear of the other bands, so no split-off energy is given."]}, "run_times": {"this_property": ["r²SCAN+SOC single point with band energies (48 atoms, 24 k-points, with a search for the band edges over many further k-points): 22 s on 16 vCPUs (AMD EPYC)."]}}